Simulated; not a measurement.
{"formula": "FeMoTe2", "space_group": "P3m1", "property": "band gap and magnetic moments under pressure", "method": {"name": "r²SCAN+rVV10, from cells of slightly less and more volume with the shape and atoms relaxed, at 0 K", "program": "dft", "known_error": "In our tests of r²SCAN on nine mostly stiff crystals without moments, the gap's dE/d ln V was on average 1.0 eV from the measured one and its dE/dP 7 meV per GPa, though a soft crystal's error per GPa can be many times that, and those tests say nothing of a magnet's slopes."}, "notes": ["Its molecules, chains or layers are only weakly bound to one another, so the modulus, and any slope per GPa, is rough.", "The remaining notes are on the crystal's structure and ground state.", "r²SCAN's large moments can open a gap in a chalcogenide or pnictide of Fe, Co or Ni that is really a metal, as FeSe is, though a real gap may also be over twice as wide.", "r²SCAN+rVV10 can choose the wrong magnetic order, or give one to a crystal that really has none.", "r²SCAN puts the magnetic metals Cr, Fe and Co too low in energy beside many of their compounds, so this crystal's energy above the hull may be too high."], "caution": "Some of these results are doubtful; see the notes after them.", "structure": {"cell": {"a": 3.934, "c": 6.931}, "sites": [["Fe", "1a", 0, 0, 0], ["Mo", "1b", "1/3", "2/3", 0.117], ["Te", "1a", 0, 0, 0.3609], ["Te", "1c", "2/3", "1/3", 0.8295]], "relaxed_in": "r²SCAN+rVV10", "starting_structure": "a calculated one from the Alexandria database"}, "values": {"gap_slope_with_pressure_meV_per_GPa": -22.6, "gap_slope_with_log_volume_eV": 0.76, "least_direct_gap_slope_with_log_volume_eV": 1.66, "log_moment_slope_with_log_volume": 2.47, "hydrostatic_bulk_modulus_GPa": 33.4}, "ground_state": {"method": "r²SCAN+rVV10", "program": "dft", "energy_above_hull_meV_per_atom": 174, "band_gap_eV": 0.09, "band_gap_with_spin_orbit_eV": 0.0, "magnetic_order": "antiferromagnetic"}, "notes_on_the_results": {"notes": ["With 1% less and more volume (steps of 0.01 in ln V), and the shape and atoms relaxed, in the same magnetic order, the pressure changes by +0.36 and −0.31 GPa, which is a bulk modulus of 33.4 GPa. Each 1% of volume changes a by 0.13% and c by 0.73%.", "The r²SCAN+rVV10 gap changes by −7 meV when squeezed and by +8 meV when stretched, so dE/d ln V is 0.76 eV and dE/dP is −22.6 meV per GPa.", "The least direct gap changes by −16 meV when squeezed and by +17 meV when stretched, so its dE/d ln V is 1.66 eV and its dE/dP is −49.7 meV per GPa.", "The integral of the spin density's size, which is 0.48 μB per atom, changes by −2.54% when squeezed and by +2.41% when stretched, so d ln m/d ln V is 2.47.", "A slope of under 1 eV in the volume is within the method's error, so even its sign is unsure.", "Spin–orbit coupling closes the gap in r²SCAN+rVV10, so these values, which leave it out, may be far off.", "The remaining notes are on the crystal's structure and ground state.", "In its magnetic order, a distortion strains the crystal by up to 0.9% and shifts atoms by up to 0.02 Å, which is averaged out in the structure that is given."]}, "run_times": {"this_property": ["r²SCAN+rVV10 relaxation in a fixed cell, 7 runs (8 atoms, 192 k-points, spin-polarised): from 13 s (1 step) to 35 s (4 steps) on 16 vCPUs (Intel Xeon), summing to 3.1 min.", "r²SCAN+rVV10 single point with band energies, 3 runs (8 atoms, 192 k-points, spin-polarised): from 27 s (bands at 196 k-points) to 37 s (bands at 198 k-points) on 16 vCPUs (Intel Xeon), summing to 95 s.", "Together these used 75 vCPU-minutes."]}}